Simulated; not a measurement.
{"formula": "BaPuCl6", "space_group": "R-3", "property": "orbital make-up of the electronic states", "method": {"name": "r²SCAN+U (U = 1 eV on Pu), with Löwdin's projections of the states", "program": "dft", "known_error": "We haven't tested it with a U on an f shell, and without a U another choice of orbitals often changes a share by 10 to 60% of itself, and typically moves a centre by 0.1 eV, or by 0.3 for an early metal's d and 0.7 for a metal's p."}, "notes": ["The DFT code projects the states on free atoms' orbitals, made orthogonal by Löwdin's method, and our own script averages over energy, so counts and shares are approximate.", "A shell's centre is the mean energy of the middle 80% of its filled states, over all its element's atoms, and its marks are the means around their 10% and 90% points. Its count includes its share of the bonds, so a formally empty shell has one too.", "Energies are from the valence-band top, and states are counted down to −12 eV, or −17 for Ba 5p, Pu 6d and Cl 3p. A shell may have gaps between its marks, so its centre is a mean and needn't be a level. Weight in a distant band can pull a mark far out, and the centre too.", "The U lowers the filled states of the shell that it acts on and raises the empty ones, so these figures depend on its size.", "In reality the 5f states of Pu are much changed by spin–orbit coupling and by correlation, which are left out, so their figures are only a rough guide.", "The shares of the highest filled and the lowest empty state are means over any states that are degenerate with them. Those within 0.3 eV can differ, since a flatter band nearby can outweigh that state.", "The rest of the states lies in shells that aren't named, such as most elements' outer s, or in no orbital, as between the atoms. Most metals' empty p shells aren't projected on, so their neighbours' counts and shares take in part of that weight.", "The empty d shell of Ba is projected on for the shares, and not for the counts.", "The d shells of Ba and Pu are wide enough to take in part of the neighbours' states, so their weight in the filled states can be too high.", "These states are calculated without spin–orbit coupling, which would split Ba 5p.", "The remaining notes are on the crystal's structure and ground state.", "r²SCAN+U can choose the wrong magnetic order, or give one to a crystal that really has none."], "caution": "The crystal's structure or ground state is in some doubt; see the notes after the results.", "structure": {"cell": {"a": 6.787, "c": 20.022}, "sites": [["Ba", "3a", 0, 0, 0], ["Pu", "3b", 0, 0, 0.5], ["Cl", "18f", 0.0086, 0.3785, 0.0886]], "relaxed_in": "r²SCAN+U (U = 1 eV on Pu)", "starting_structure": "a calculated one from the Open Quantum Materials Database"}, "values": {"filled_shells": {"Ba 5p": {"electrons_per_atom": 6.0, "centre_eV": -10.86, "lower_mark_eV": -11.3, "upper_mark_eV": -10.8}, "Pu 6d": {"electrons_per_atom": 2.2, "centre_eV": null, "lower_mark_eV": null, "upper_mark_eV": -1.5}, "Pu 5f": {"electrons_per_atom": 4.8, "centre_eV": -1.48, "lower_mark_eV": -2.1, "upper_mark_eV": -0.3}, "Cl 3p": {"electrons_per_atom": 5.4, "centre_eV": -1.28, "lower_mark_eV": -2.4, "upper_mark_eV": -0.4}}, "shares_within_0.3_eV_of_the_valence_band_top_percent": {"Cl 3p": 68, "Pu 5f": 30, "Ba 5d": 1, "the rest": 2}, "shares_within_0.3_eV_of_the_conduction_band_bottom_percent": {"Pu 5f": 85, "Cl 3p": 13, "the rest": 2}, "shares_of_the_highest_filled_state_percent": {"Cl 3p": 62, "Pu 5f": 37, "the rest": 2}, "shares_of_the_lowest_empty_state_percent": {"Pu 5f": 94, "Cl 3p": 4, "the rest": 1}, "other_spins_edge_below_the_valence_band_top_eV": 0.32, "other_spins_edge_above_the_conduction_band_bottom_eV": 1.06, "top_and_bottom_have_opposite_spins": false}, "ground_state": {"method": "r²SCAN+U", "program": "dft", "energy_above_hull_meV_per_atom": 24, "magnetic_order": "ferromagnetic", "kind_of_order_is_decided_in_this_method": false}, "notes_on_the_results": {"notes": ["Part of Pu 6d lies far down, among the s bands, which pull its lower mark down to −13.7 eV, and can pull its centre too, which comes out at −4.63 eV, so neither is given as a value.", "The highest energy at which Ba 5p holds most of the states is −10.80 eV, and the next band begins 8.05 eV above that.", "The remaining notes are on the crystal's structure and ground state.", "The ground state's moments on plutonium are the spins alone, without the orbital moments that spin–orbit coupling brings. The real moments on plutonium, and their order, may be quite different, or they may vanish.", "The magnetic order is undecided, since the lowest states are too close to rank with confidence.", "The gap depends on the order: in r²SCAN+U and on the same k-points, another state, with opposed spins and no net moment, has a gap that is 0.06 eV wider.", "The electrons with a U may settle in several states, and this is the lowest that a search found in this cell."]}, "run_times": {"this_property": ["r²SCAN+U single point with density of states, 2 runs (8 atoms, 5×5×5 k-mesh, 10×10×10 k-mesh for the density of states, spin-polarised): 29 to 59 s each on 16 vCPUs.", "Of these, the runs added for the analysis of the shells (methods run: r²SCAN+U) used 7.7 vCPU-minutes.", "Of these, the runs added for the analysis of the band edges (methods run: r²SCAN+U) used 16 vCPU-minutes.", "A calculation may also rest on runs that weren't added for it."]}}